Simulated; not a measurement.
{"formula": "Na3NiSiO4(CO3)", "space_group": "P2_1/m", "property": "a calculation that gave no result", "of": {"calculation": "magnetocrystalline anisotropy", "settings": {"functional": "r2SCAN", "self-consistent": false}}, "method": {"name": "magnetocrystalline anisotropy, for the crystal as relaxed in r²SCAN+U (U = 2.4 eV on Ni)", "program": "dft"}, "notes": ["The remaining notes are on the crystal's structure and ground state.", "In our tests on oxides, the gap in r²SCAN with a U missed measured ones by 0.5 eV on average, and was about as often too wide as too narrow.", "r²SCAN+U can choose the wrong magnetic order, or give one to a crystal that really has none."], "caution": "The crystal's structure or ground state is in some doubt; see the notes after the results.", "structure": {"cell": {"a": 5.106, "b": 6.315, "c": 9.022, "beta": 90.93}, "sites": [["Na", "2e", 0.2252, 0.25, 0.0936], ["Na", "4f", 0.2511, 0.5078, 0.7331], ["Ni", "2e", 0.7799, 0.25, 0.6526], ["Si", "2e", 0.3052, 0.25, 0.4308], ["C", "2e", 0.7145, 0.25, 0.9409], ["O", "2e", 0.1472, 0.25, 0.5815], ["O", "2e", 0.4856, 0.25, 0.8839], ["O", "2e", 0.6243, 0.25, 0.4646], ["O", "2e", 0.7573, 0.25, 0.0809], ["O", "2e", 0.9173, 0.25, 0.8545], ["O", "4f", 0.2454, 0.0496, 0.3184]], "relaxed_in": "r²SCAN+U (U = 2.4 eV on Ni)", "starting_structure": "a calculated one from the Materials Project"}, "ground_state": {"method": "r²SCAN+U", "program": "dft", "energy_above_hull_meV_per_atom": 40, "magnetic_order": "ferromagnetic", "kind_of_order_is_decided_in_this_method": false}, "notes_on_the_results": {"notes": ["The anisotropy is not settled, since second variation couldn't be solved, and self-consistent runs alone aren't made for an order of so low a symmetry. The finest k-mesh has 60 points, with a smearing of 0.05 eV.", "The remaining notes are on the crystal's structure and ground state.", "The magnetic order is undecided, since the lowest states are too close to rank with confidence."]}, "run_times": {"this_calculation": ["r²SCAN single point with force-theorem magnetic anisotropy, stopped by an error (26 atoms, 60 k-points, spin-polarised): 68 s on 16 vCPUs (Intel Xeon).", "r²SCAN single point (26 atoms, 60 k-points, spin-polarised): 37 s on 16 vCPUs (Intel Xeon).", "pymatgen, Ewald sums of magnetic dipoles: 2 s on 4 vCPUs (AMD EPYC).", "Together these used 28 vCPU-minutes."]}}